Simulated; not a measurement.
{"formula": "Y3VO5(OH)3", "space_group": "P2_1/m", "property": "relaxed structure and formation energy", "method": {"name": "r²SCAN+U (U = 1 eV on V)", "program": "dft", "known_error": "On oxides and halides with a U in our tests, it missed measured formation enthalpies by 0.03 eV per atom and volumes by 1% on average. Its competing phases and elements may have used any of our builds. Put on one zero, their energies agreed within 0.13 meV per atom in nine of ten, but about one magnetic run in fifty ended in another state."}, "notes": ["A learned potential took the relaxation's first steps, and DFT finished it. No distortion of lower symmetry was looked for, except any that an order of spins or orbitals brings, so the crystal may be unstable against one.", "The hull is built from a list of measured and predicted phases of these elements, in the same method. Most of those were relaxed by a learned potential and then loosely by DFT, which in a few left the potential's cell as it was.", "The energies of the metals with a U, and of O₂, F₂ and Cl₂, each have a shift that is fitted to measured formation enthalpies.", "The formation energy leaves out zero-point energy, which matters with so much hydrogen.", "A label such as Y1 counts that element's sites, in the structure's order.", "Our list of phases has no other structure of this formula, so none was compared.", "In our tests on six oxides and oxyhalides of Ti or V with one d electron, the gap in r²SCAN with a U was 0.1 to 0.7 eV too narrow in three, but about 0.8 too wide in the three whose measured gaps are only 0.1 to 0.2 eV.", "r²SCAN+U can choose the wrong magnetic order, or give one to a crystal that really has none.", "A U can give moments to a compound with one d electron that really has none, as it does the metal SrVO₃, and VO₂, whose ions really pair."], "caution": "Some of these results are doubtful; see the notes after them.", "values": {"formation_energy_eV_per_atom": -2.886, "energy_above_hull_meV_per_atom": 0, "band_gap_eV": 1.95, "gap_is_direct": false, "least_direct_gap_eV": 1.97, "density_g_per_cm3": 4.59, "volume_Å3_per_atom": 10.83, "magnetic_order": "ferromagnetic", "kind_of_order_is_decided_in_this_method": false, "net_moment_μB_per_formula_unit": 1.0, "dimensions_of_bonding": 3, "is_polar": false, "nearest_neighbours_Å": {"O–H": 0.96, "V–O": 1.7, "Y–O": 2.22}, "neighbours": {"Y1": "8 O at 2.33 to 2.54 Å", "Y2": "7 O at 2.22 to 2.47 Å [1 more O at 3.29 Å]", "V": "5 O (1 at 1.70, 2 at 1.90 and 2 at 1.94 Å) [VO₅ square pyramid]", "O1 and O4": "1 H at 0.96 to 0.97 Å and 3 Y at 2.26 to 2.54 Å", "O2": "1 V at 1.70 Å and 1 Y at 2.36 Å", "O3 and O5": "1 V at 1.90 to 1.94 Å and 3 Y at 2.22 to 2.37 Å", "H1": "1 O at 0.97 Å, facing 1 O at 1.95 Å (O–H···O 160°)", "H2": "1 O at 0.96 Å, facing 1 O at 2.23 Å (O–H···O 151°)"}, "shortest_distances_of_other_pairs_Å": {"Y–V": 3.28, "Y–Y": 3.55}, "lowest_mixture_of_other_formulas": [{"formula": "YO(OH)", "space_group": "P2_1/m", "share_of_atoms": 0.4, "formation_energy_eV_per_atom": -2.939, "structure_is_from": "the Materials Project"}, {"formula": "Y(OH)3", "space_group": "P6_3/m", "share_of_atoms": 0.233, "formation_energy_eV_per_atom": -2.168, "structure_is_from": "the Materials Project"}, {"formula": "YVO4", "space_group": "I4_1/amd", "share_of_atoms": 0.2, "formation_energy_eV_per_atom": -3.222, "structure_is_from": "the Materials Project"}, {"formula": "YVO3", "space_group": "Pnma", "share_of_atoms": 0.167, "formation_energy_eV_per_atom": -3.285}], "energy_above_that_mixture_meV_per_atom": -12}, "structure": {"cell": {"a": 5.538, "b": 10.292, "c": 5.908, "beta": 105.21}, "sites": [["Y", "2e", 0.229, 0.25, 0.2035], ["Y", "4f", 0.3145, 0.0394, 0.6949], ["V", "2e", 0.8125, 0.25, 0.5399], ["O", "2e", 0.4309, 0.25, 0.894], ["O", "2e", 0.9309, 0.25, 0.8361], ["O", "4f", 0.004, 0.6251, 0.5971], ["O", "4f", 0.2715, 0.02, 0.0639], ["O", "4f", 0.4589, 0.6303, 0.5395], ["H", "2e", 0.6104, 0.25, 0.9139], ["H", "4f", 0.1569, 0.5451, 0.0907]], "relaxed_in": "r²SCAN+U (U = 1 eV on V)", "before_relaxation": {"source": "a calculated one from the Materials Project", "space_group": "P2_1/m", "cell": {"a": 5.609, "b": 10.431, "c": 5.984, "beta": 105.06}, "sites": [["Y", "2e", 0.2328, 0.25, 0.2013], ["Y", "4f", 0.315, 0.0402, 0.6944], ["V", "2e", 0.8151, 0.25, 0.5377], ["O", "2e", 0.4359, 0.25, 0.8912], ["O", "2e", 0.9344, 0.25, 0.8365], ["O", "4f", 0.0006, 0.6243, 0.5987], ["O", "4f", 0.2726, 0.0234, 0.0632], ["O", "4f", 0.4569, 0.6297, 0.54], ["H", "2e", 0.6153, 0.25, 0.9086], ["H", "4f", 0.1554, 0.5376, 0.0977]]}}, "notes_on_the_results": {"notes": ["The lowest orders that were compared lie within 1 meV per magnetic atom of each other, so in this method the crystal would order only below about 10 K, if at all, unless other pairs of spins couple more strongly.", "Through its 8 O, Y1 shares edges with 6 Y and 2 V, and corners with 2 Y and 1 V. Through its 7 O, Y2 shares edges with 6 Y and 1 V, and corners with 2 Y and 2 V. Through its 5 O, V shares edges with 4 Y, and corners with 5 Y.", "The formation energy is relative to hcp Y (ferromagnetic in r²SCAN, unlike the real metal; the moments lower that metal by about 40 meV per Y atom), V's fitted energy, O₂'s fitted energy and H₂ molecules.", "The relaxed crystal is itself among the listed phases, one from the Materials Project, and the Materials Project or the COD lists a sample in its space group.", "The magnetic order is undecided, since the lowest states are too close to rank with confidence.", "The gap depends on the order: in r²SCAN+U and on the same k-points, another state, with opposed spins and no net moment, has a gap that is 0.07 eV wider.", "Occupations of the d shells' natural orbitals, out of 1 for each spin, with U = 1 eV on V: V, majority 0.99, 0.33, 0.29, 0.27 × 2 and minority 0.28 × 2, 0.22 × 2, 0.10.", "The electrons with a U may settle in several states, and this is the lowest that a search found in this cell.", "The band gap is indirect, from the zone-boundary point k = (0.5, 0, −0.5) to the zone-boundary point k = (0.5, 0, 0). Both edges of the gap belong to the majority spin. The least direct gap within one spin lies at a point near k = (0.4, 0, −0.06). Here k is in the reciprocal axes of the conventional cell."]}, "run_times": {"relaxation_and_ground_state": ["The learned potential PET-OMat, first guess at the structure, which DFT may not use (30 atoms): 12 s on 4 vCPUs (AMD EPYC).", "r²SCAN+U single point, 18 runs (spin-polarised): from 9 s (30 atoms, 32 k-points, light settings) to 50 s (30 atoms, 126 k-points) on 16 vCPUs (AMD EPYC), summing to 6.7 min.", "r²SCAN+U single point, 3 runs (30 atoms, light settings): from 14 s (32 k-points) to 17 s (20 k-points, spin-polarised) on 4 vCPUs (AMD EPYC), summing to 47 s.", "r²SCAN+U search for the lowest filling of the orbitals, 2 runs (30 atoms, 12 k-points, spin-polarised, light settings): 19 to 54 s each on 4 vCPUs (AMD EPYC).", "r²SCAN+U relaxation (30 atoms, 32 k-points, spin-polarised, 8 steps): 28 s on 16 vCPUs (AMD EPYC).", "r²SCAN+U single point with band energies, 3 runs (30 atoms, 126 k-points, spin-polarised): from 26 s (bands at 16 k-points) to 33 s (bands at 98 k-points) on 16 vCPUs (AMD EPYC), summing to 86 s.", "Together these used 2.4 vCPU-hours."]}}